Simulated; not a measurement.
{"formula": "CdZn4Te4S", "space_group": "Imm2", "property": "lattice thermal conductivity", "of": {"temperature_K": 600}, "method": {"name": "the phonons' Boltzmann equation with three-phonon, four-phonon and isotope scattering, and wave-like tunnelling between branches, on forces from r²SCAN+rVV10", "program": "The DFT code, phono3py 4.13 and FourPhonon 1.3, with our own scripts for the force constants", "known_error": "In our tests near 300 K, some in PBEsol, crystals that were too anharmonic for this method or had imaginary modes came out at 0.3 to 4 times the measured value."}, "notes": ["Cd and Zn are ordered here on sites with like surroundings, over which a real sample may mix them at random. The conductivity is the ordered model's. Scattering by disorder is left out, so the disordered alloy's may be several times lower, above all where it mixes unlike masses.", "An element's sites are numbered in the order in which the structure lists them.", "Wavevectors q are in the reciprocal axes of the conventional cell. After ≡ comes the shortest equivalent one.", "The values leave out spin–orbit coupling.", "The remaining notes are on the crystal's structure and ground state.", "The gap in r²SCAN+rVV10 is typically 20 to 30% too narrow, by our tests.", "With spin–orbit coupling a gap in r²SCAN+rVV10 is usually too narrow, so it needn't be nearer the real one than the gap without."], "caution": "Some of these results are doubtful; see the notes after them.", "structure": {"cell": {"a": 4.276, "b": 21.19, "c": 6.039}, "sites": [["Cd", "2a", 0, 0, 0], ["Zn", "4d", 0, 0.2031, 0.0543], ["Zn", "4d", 0, 0.4078, 0.0528], ["Te", "4d", 0, 0.1009, 0.3018], ["Te", "4d", 0, 0.3045, 0.3023], ["S", "2b", 0, 0.5, 0.2638]], "relaxed_in": "r²SCAN+rVV10", "starting_structure": "a calculated one, made by putting other elements into a structure from the Materials Project or the Crystallography Open Database and relaxing it with the learned potential PET-OMat"}, "values": {"conductivity_W_per_m_K": null}, "ground_state": {"method": "r²SCAN+rVV10", "program": "dft", "energy_above_hull_meV_per_atom": 28, "magnetic_order": "none"}, "notes_on_the_results": {"notes": ["The conductivity isn't settled, since in displacements as large as thermal motion's at 600 K the cubic forces are 31.4% of the harmonic ones, and we trust force constants of the lattice at rest only up to 30%. Its phonons' widths are on average 3.0% of their frequencies. The fitted force constants give no imaginary phonon.", "The solution itself came to 3.67 W/(m K), as a mean over directions. That and the figures below may be far off, and count as no values. In our tests, crystals that were too anharmonic mostly came out at 0.4 to 0.9 times their measured conductivities, but CuI at 4 times. The force constants were fitted to the forces in 142 randomly displaced supercells, with Born charges found by perturbation theory with r²SCAN.", "By direction, the solution came to 4.27 W/(m K) along a, 3.28 along b and 3.44 along c.", "The heat capacity is 1.50 MJ/(m³ K). In displacements as large as classical thermal motion's, the cubic forces are 31% of the harmonic ones. The strongest bonds set that figure, which says little of a loosely held atom. Over all the modes, most of which carry little heat, the phonons' widths are on average 3.0% of their frequencies, and would be 1.3% without four-phonon scattering. Four-phonon collisions make 29% of the scattering of those that carry the heat.", "Half of the heat is carried by phonons below 30 cm⁻¹, and nine tenths below 75, in a spectrum that reaches 319 and whose widest gap runs from 205 to 248. Half is carried by free paths of over 90 nm, in modes that hold 0.71% of the heat capacity. Half is carried by phonons that are faster than 2.0 km/s, and half by those that live longer than 37 ps. These medians follow whichever modes still carry the heat, so more scattering can raise them.", "By frequency, 19% of the heat is carried below 20 cm⁻¹, and from there, in steps of 10 cm⁻¹, the shares are 29, 20, 12, 6, 4, 3, 3 and 2%, with 4% above 100. By branch, counted from the lowest at each wavevector, the first 6 carry 27, 25, 21, 5, 2 and 2%, and the other 24 together 17%.", "These are the 8 modes with the largest shares of the heat on this mesh of 990 wavevectors, each with its number of equivalent wavevectors, its frequency, speed and lifetime, and their joint share: branch 3 at q = (1/15, 0, 0), ×2, 21 cm⁻¹, 4.0 km/s, 120 ps, 3.2%; branch 3 at q = (1/15, 1/3, 0), ×4, 27 cm⁻¹, 3.5 km/s, 85 ps, 3.0%; branch 3 at q = (0, 1/3, 0), ×2, 21 cm⁻¹, 3.8 km/s, 110 ps, 2.7%; branch 3 at q = (0, 0, 1/11), ×2, 18 cm⁻¹, 3.6 km/s, 95 ps, 1.9%; branch 3 at q = (1/15, 1/3, 1/11), ×8, 34 cm⁻¹, 3.6 km/s, 29 ps, 1.9%; branch 1 at q = (1/15, 1/3, 1/11), ×8, 15 cm⁻¹, 1.8 km/s, 110 ps, 1.8%; branch 3 at q = (1/15, 0, 1/11), ×4, 30 cm⁻¹, 4.1 km/s, 34 ps, 1.6%; branch 2 at q = (1/15, 1/3, 0), ×4, 17 cm⁻¹, 2.2 km/s, 110 ps, 1.5%. The modes nearest Γ also stand for the longer waves that the mesh misses, so their shares, and those of the lowest frequencies, depend on the mesh. The four-phonon rates are sampled at random, so the lifetime and share of a mode that is scattered mostly that way can be far off.", "It would be 48% higher without four-phonon scattering, 1% higher with one isotope of each element, and the same by relaxation times, which treat every collision as resisting the flow. Tunnelling between modes gives 5% of it, or 0.19 W/(m K), which is left out of the shares of the heat above. Our own correction for the longest sound waves, which phono3py's mesh samples poorly, gives 12% of the conductivity. In grains of 100 nm, whose walls scatter every phonon, it is 2.12 W/(m K), or 58% as much. Of the heat in those grains, tunnelling aside, half is carried below 41 cm⁻¹ and nine tenths below 90, and the lowest three branches carry 58%. With the bulk crystal's tunnelling, the conductivity within such a grain is 2.58 W/(m K) along a, 1.82 along b and 1.96 along c. Tunnelling isn't calculated again for the mean values without four-phonon scattering, with one isotope of each element and in grains, but is held at 0.19 W/(m K).", "By the fitted force constants, the lowest optical mode at Γ is 42 cm⁻¹, moving the atoms mostly along a, with 64% of its kinetic energy on Te (47% on Te1 and 18% on Te2) and 36% on Zn (26% on Zn2); and the lowest mode of the waves that double the cell, at the zone-boundary point q = (0, 0, 1) ≡ (0, 1, 0), is 23 cm⁻¹, moving the atoms mostly along a, with 66% of its kinetic energy on Te (45% on Te2 and 21% on Te1) and 34% on Zn (24% on Zn1 and 10% on Zn2). Under 40 cm⁻¹ the fit can be off by tens of cm⁻¹, and can hide a weak instability.", "A separate calculation of its harmonic spectrum, by frozen waves, found no imaginary mode at its own wavevectors."]}, "run_times": {"this_property": ["Drawing of randomly displaced supercells: 1 s on 4 vCPUs (AMD EPYC).", "r²SCAN+rVV10 single point, 146 runs: from 9 s (30 atoms, 8 k-points) to 36 s (50 atoms, 16 k-points) on 16 vCPUs (AMD EPYC), summing to 39 min.", "r²SCAN DFPT permittivity and Born charges with their ground state (10 atoms, 64 k-points, 432-point k-mesh for the density and further k-points of its own for the field's response): 1.8 min on 16 vCPUs (AMD EPYC).", "phono3py and FourPhonon, phonon Boltzmann transport with three-phonon scattering and randomly sampled four-phonon processes, after a fit of force constants to given forces (10 atoms, 990 three-phonon q-points): 6.2 min on 16 vCPUs (AMD EPYC).", "Together these used 13 vCPU-hours."]}}